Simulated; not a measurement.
{"formula": "MgCu4Zn2", "space_group": "I4/mmm", "property": "optical response and colour of a metal", "method": {"name": "r²SCAN", "program": "dft", "known_error": "In our tests on 21 metals, its reflectance near 633 nm missed the measured one by 4 percentage points in the median, but by 19 to 28 in copper, TiN and AuAl₂, and in an earlier test by 38 in VN."}, "notes": ["The spectrum is that of independent particles, without local fields or spin–orbit coupling. The free electrons' damping isn't calculated, but taken as 0.1 eV. The transitions between bands are smeared by 0.1 eV, and their lifetimes, which would smooth peaks and dips, are left out.", "A reflectance is a flat surface's at normal incidence, and the colour is that of its mirror reflection in daylight. They and ε are means over polarisations. The film is free-standing and has that mean ε, and the sunlight is AM1.5G. The sphere is far smaller than the wavelength, and a value for a range is a mean over photon energy.", "r²SCAN puts the filled d bands of Cu too high, so any transitions from them begin too low, in a true metal by some tenths of an eV.", "The lowest plasmon is taken as the first energy at which ε₁ rises through zero with an ε₂ under 2, or under 5 if that zero is sharp. The strongest peak of energy loss can lie far higher. Over 8 eV ε₁ often grazes zero, so the plasmon can be many eV wide, and another zero could have counted. Its energy hasn't been tested against measurement."], "structure": {"cell": {"a": 6.246, "c": 4.844}, "sites": [["Mg", "2a", 0, 0, 0], ["Cu", "8h", 0.3049, 0.3049, 0], ["Zn", "4d", 0, 0.5, 0.25]], "relaxed_in": "r²SCAN", "starting_structure": "a calculated one from the Alexandria database"}, "values": {"unscreened_plasma_energy_of_free_electrons_eV": 7.09, "least_unscreened_plasma_energy_over_polarisations_eV": 6.92, "polarisation_of_plasmon_and_onset": "none, as they are those of the mean ε", "lowest_plasmon_eV": 12.04, "interband_onset_eV": null, "reflectance_percent": {"450 nm": 66, "550 nm": 80, "633 nm": 81, "650 nm": 80}, "permittivity_at_633_nm": {"ε1": -24, "ε2": 17}, "interband_ε2": {"0.5 eV": 66, "0.75 eV": 56, "1 eV": 57, "1.25 eV": 30, "1.5 eV": 26, "2 eV": 15, "3 eV": 8.4, "5 eV": 4.1}, "plasmonic_quality_−ε1/ε2_at_633_nm": 1.4, "colour_CIELAB": {"L*": 91, "a*": -2, "b*": 10, "C*": 10}, "sunlight_absorbed_by_an_opaque_piece_percent": 21, "daylight_through_a_10_nm_film_percent": 27, "width_of_hyperbolic_range_eV": 0.0, "absorption_of_a_small_sphere_in_water_um2_per_um3": {"400 to 700 nm": 16, "700 to 1350 nm": 2.4}, "mean_interband_ε2_from_800_to_2500_nm": 45}, "ground_state": {"method": "r²SCAN", "program": "dft", "energy_above_hull_meV_per_atom": 83, "magnetic_order": "none"}, "notes_on_the_results": {"notes": ["The free electrons' plasma energy is 7.09 eV (7.2 across c and 6.9 along c). With the transitions between bands, the lowest plasmon lies at 12.04 eV, where the mean ε₁ rises through zero and ε₂, with the free electrons' part, is 1.0.", "The mean ε₂ of the transitions between bands is already over 1 at 0.3 eV, the lowest energy that is looked at, so no onset is given. A clear window, in which it stays under 1 just above the plasmon, is looked for only where the plasmon lies under 5 eV.", "At 633 nm, depending on the polarisation, it reflects 80% across c and 82% along c, a contrast of 2 points.", "The absorption of a small sphere of it in water has no strong, clear peak between 0.5 and 5 eV, but rises to 131 μm² per μm³ by 5 eV. The sphere's plasmon needs ε₁ near −3.5 and a small ε₂."]}, "run_times": {"this_property": ["r²SCAN single point with independent-particle optics (7 atoms, 9×9×9 k-mesh, 88 bands, k·p interpolation between the k-points): 69 s on 4 vCPUs (AMD EPYC)."]}}